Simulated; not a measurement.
{"formula": "Cu3VS4", "space_group": "P-43m", "property": "Seebeck coefficient against doping and temperature", "of": {"carriers": "holes"}, "method": {"name": "Boltzmann equation at a constant relaxation time, on HSE06's bands with spin–orbit coupling, as our own script fitted them to its levels and r²SCAN's", "program": "The DFT code and BoltzTraP2 26.3.1"}, "notes": ["BoltzTraP2 interpolated the bands from 91 k-points that symmetry leaves distinct, and misses further points near the edges by about 1 meV.", "Each mass is that of one parabolic band with as many holes and the same conductivity or Seebeck coefficient.", "While one sign of carrier conducts, the coefficient depends on how the relaxation time changes with energy, and not on its length. The second set of values has scattering in proportion to the density of states, which in doped crystals missed measurements by more, nearly always falling short, and sometimes had the wrong sign.", "The highest power factor is sought among the dopings of 10¹⁷ to 10²¹ per cm³ that give the coefficient the carriers' own sign, and leave the Fermi level within 0.5 eV of the gap.", "Doping only moves the Fermi level in the static crystal's bands, which is crude at 10²¹ per cm³. Phonon drag and polarons are left out, and whether the crystal can be so doped or so heated isn't calculated.", "The remaining notes are on the crystal's structure and ground state.", "r²SCAN puts Cu's and Ag's filled d levels too high, so such a compound's gap is typically 0.6 to 1.1 eV too narrow, and can close."], "caution": "Some of these results are doubtful; see the notes after them.", "structure": {"cell": {"a": 5.375}, "sites": [["Cu", "3c", 0, 0.5, 0.5], ["V", "1b", 0.5, 0.5, 0.5], ["S", "4e", 0.2632, 0.2632, 0.2632]], "relaxed_in": "r²SCAN", "starting_structure": "a measured one from the Crystallography Open Database"}, "values": {"net_doping_per_cm3": [1e+18, 1e+19, 1e+20, 1e+21], "seebeck_coefficient_microvolt_per_K": {"300 K": [579, 384, 204, 72], "600 K": [687, 490, 295, 123], "900 K": [739, 540, 344, 157]}, "seebeck_coefficient_with_scattering_by_density_of_states_microvolt_per_K": {"300 K": [464, 274, 128, 37], "600 K": [601, 404, 219, 79], "900 K": [669, 471, 278, 110]}, "conductivity_over_relaxation_time_1e18_per_ohm_m_s": {"300 K": [0.032, 0.32, 3.2, 31], "600 K": [0.031, 0.31, 3.1, 29], "900 K": [0.029, 0.29, 2.9, 27]}, "fermi_level_below_the_valence_band_top_eV": {"300 K": [-0.09, -0.03, 0.04, 0.18], "600 K": [-0.26, -0.14, -0.01, 0.16], "900 K": [-0.45, -0.28, -0.09, 0.13]}, "conductivity_mass_in_electron_masses": {"300 K": [0.88, 0.88, 0.87, 0.91], "600 K": [0.9, 0.9, 0.91, 0.97], "900 K": [0.97, 0.97, 0.98, 1.1]}, "seebeck_mass_in_electron_masses": {"300 K": [1.9, 2.0, 2.1, 2.5], "600 K": [2.2, 2.2, 2.3, 2.3], "900 K": [2.2, 2.2, 2.2, 2.2]}, "highest_power_factor_over_relaxation_time_1e10_W_per_m_K2_s": {"300 K": 17, "600 K": 45, "900 K": 66}, "doping_at_that_power_factor_per_cm3": {"300 K": 5e+20, "600 K": 7e+20, "900 K": 9e+20}, "seebeck_coefficient_at_that_power_factor_microvolt_per_K": {"300 K": 107, "600 K": 146, "900 K": 166}, "gap_of_these_bands_eV": 2.01}, "ground_state": {"method": "r²SCAN", "program": "dft", "energy_above_hull_meV_per_atom": 0, "magnetic_order": "none"}, "notes_on_the_results": {"notes": ["The bands are r²SCAN's, corrected by a fit to HSE06's own levels at 59 k-points. Near the edges the fit misses a point that is left out of it by about 10 meV, on average.", "The bands have a gap of 2.01 eV, against a gap of 1.16 eV in r²SCAN with spin–orbit coupling.", "Within 0.3 eV of their top, the valence bands have maxima at R (one valley) and at R (one valley, shared by 2 bands, 0.03 eV lower). Near the conduction band's bottom the fit misses one of HSE06's own levels by 60 meV. Valleys with a barrier of under 15 meV between them count as one."], "on_the_method": {"known_error": "In our only tests with gaps over 1 eV in r²SCAN, on three oxides and TiCoSb, whose gaps reach 2.2 eV, it fell short of all 14 measured coefficients, typically by a third."}}, "run_times": {"this_property": ["r²SCAN+SOC single point with band energies, 5 runs (8 atoms, 54 k-points): from 14 s (bands at 4 k-points) to 22 s (bands at 19 k-points) on 4 vCPUs (AMD EPYC), summing to 95 s.", "r²SCAN+SOC single point with band energies (8 atoms, 54 k-points, bands at 76 k-points): 23 s on 16 vCPUs (AMD EPYC).", "Gaussian-process model of a hybrid's correction to the bands, 4 runs: 1 to 3 s each on 4 vCPUs (Intel Xeon), summing to 8 s.", "HSE06+SOC single point with band energies, 3 runs (8 atoms, 3×3×3 k-mesh, light settings): from 1.9 min (bands at 17 k-points) to 3.1 min (bands at 21 k-points) on 16 vCPUs (AMD EPYC), summing to 7.5 min.", "BoltzTraP2, band interpolation and Boltzmann transport (8 atoms, 16 bands, 91 irreducible k-points): 7 s on 4 vCPUs (Intel Xeon).", "BoltzTraP2, band interpolation and search for valleys (8 atoms, 16 bands, 91 irreducible k-points): 2 s on 4 vCPUs (Intel Xeon).", "Together these used 2.2 vCPU-hours."]}}